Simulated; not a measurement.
{"formula": "LiZrPdAl", "space_group": "F-43m", "property": "spin–orbit splittings at the band edges", "method": {"name": "r²SCAN with spin–orbit coupling", "program": "dft", "known_error": "In our tests on 11 semiconductors with no atom heavier than tellurium, r²SCAN's split-off energies were typically 5% under the measured ones (in Carrier and Wei, arXiv:cond-mat/0403409), while its gaps are usually too narrow, and its spin splittings have had only one test against measurement (Sakano et al., arXiv:1205.3005)."}, "notes": ["The bands, and so the gap, were made self-consistent with spin–orbit coupling, with no atom moved.", "Coordinates of k are in the reciprocal axes of the conventional cell.", "The remaining notes are on the crystal's structure and ground state.", "In an intermetallic compound, boride, carbide or silicide of a transition metal, the gap in r²SCAN can be too wide as well as too narrow."], "values": {"r²SCAN_gap_without_the_coupling_eV": 0.9, "r²SCAN_gap_with_the_coupling_eV": 0.89, "valence_top_at": "near k = (0.36, 0.36, 0)", "conduction_bottom_at": "X", "valence_spin_splitting_meV": 33, "conduction_spin_splitting_meV": 0, "conduction_spin_splitting_coefficient_α_eV_Å": "under 0.05"}, "structure": {"cell": {"a": 6.339}, "sites": [["Li", "4a", 0, 0, 0], ["Zr", "4c", 0.25, 0.25, 0.25], ["Pd", "4b", 0.5, 0.5, 0.5], ["Al", "4d", 0.75, 0.75, 0.75]], "relaxed_in": "r²SCAN", "starting_structure": "a calculated one from the Open Quantum Materials Database"}, "ground_state": {"method": "r²SCAN", "program": "dft", "energy_above_hull_meV_per_atom": 0, "magnetic_order": "none"}, "notes_on_the_results": {"notes": ["Without the coupling, neither edge is a threefold level that lies clear of the other bands, so no split-off energy is given.", "Spins at the valence edge: the band's two branches lie 33 meV apart. The edge is a valley away from the k-points at which time reversal makes them meet, so it has no linear coefficient.", "Spins at the conduction edge: the band's two branches lie within 1 meV of each other. Near X they have no splitting that is linear in k, or one with a coefficient under 0.05 eV Å."]}, "run_times": {"this_property": ["r²SCAN+SOC single point with band energies (4 atoms, 6×6×6 k-mesh, with a search for the band edges over many further k-points): 8 s on 4 vCPUs (AMD EPYC)."]}}